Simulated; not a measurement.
{"fragment": "cyclo[C(CHCH2)CHCHCHCHCH]", "formula": "C8H8", "face": "Ru(10-11)", "about": "Part of a network of reactions for the thermal atomic layer deposition of Ru on itself. The slab was cut from the crystal at rev-vdW-DF2's lattice (a = 2.711, c = 4.276 Å), and is 6.5 Å thick, with its lowest 50% of atoms held. In rev-vdW-DF2 its surface energy is 10% above that of the lowest face that was tried, (0001). In rev-vdW-DF2's tests of this slab with Cl, CO and an adatom, a finer k-mesh than the energies' moved an energy of adsorption by up to 0.02 eV (1.0%), a wider cell (where the site was the same) by 0.008 eV (0.4%), and more held layers by 0.09 eV (4.8%), where the percentages are of those energies' mean size.", "method": "Plane-wave PAW DFT. rev-vdW-DF2 made the structures and vibrations, from starts that learned potentials proposed, and r²SCAN+rVV10, optB88-vdW and RPBE are single points on those structures. optB88-vdW is close kin to rev-vdW-DF2, so their agreement shows little, and RPBE has no dispersion, so it binds large fragments too weakly. A star marks what is adsorbed. Each fragment is alone in its cell on a clean face, where a film that grows is crowded and rough. Energies are electronic, with no zero-point energy unless they say so. The slab is Ru56, with its lowest 28 atoms held, in a cell of 0.93 nm² by 22.5 Å, with a dipole correction. Its k-mesh is 2×2 shifted for structures and 3×3 for energies, which are extrapolated from a Gaussian smearing of 0.2 eV. Each energy had a search for lower electronic states. rev-vdW-DF2's also tested for a magnet, and the other methods have spin only where it found one. Free molecules and solids were relaxed in rev-vdW-DF2 too, in cells and meshes of their own, and each method has one cutoff for them and the slab. Atoms count as bonded within 1.22 times the sum of their covalent radii plus 0.1 Å, and hollows of different stacking aren't told apart. Wavenumbers are with the slab held still, so by the reduced mass the stretch of a bond to one of its atoms is too low, by up to about half where that atom is much the lighter.", "search": "The learned potential PET-MAD relaxed 112 starts, which were made by docking it at random sites. It then tried 96 changes to the lowest. Another learned potential relaxed 144 more starts. DFT relaxed 5 of the proposed structures.", "known_errors": ["Against 9 binding energies of H, O and small molecules on Ru, Rh and Ir, derived from measurements, the mean absolute error was 0.33 eV (29% of the mean size) in rev-vdW-DF2, 0.49 (43%) in r²SCAN+rVV10, 0.33 (29%) in optB88-vdW and 0.29 (25%) in RPBE. In rev-vdW-DF2, all of them were too strong. RPBE's error is mostly that of NH₃ and two alkanes, which it binds too weakly or not at all. In rev-vdW-DF2, 7 differences between them of over 0.2 eV (0.61 on average) were 25% off, and 100% had the right sign. So rev-vdW-DF2 missed our pass mark (0.2 eV and 25%, with differences under 50% off and 85% right in sign). Trends between faces are barely tested. No measured case had a halogen, a precursor or a large ligand, or was on Mo or a compound.", "A random 75 early fragments were searched again, about three times as hard and from another seed. In rev-vdW-DF2 that found a state over 0.1 eV lower (3% of a mean formation energy) in 6 of them, by at most 0.8 eV. The larger ones among them had had about 50 to 65 starts on PET-MAD, where later ones have 112."], "first_starts_that_became_something_else_on_PET-MAD": {"cyclo[C(CHCH2)CCHCHCHCH]* + H*": 10, "cyclo[C(CHCH2)CHCHCCHCH]* + H*": 5, "cyclo[C(CHCH2)CHCCHCHCH]* + H*": 4, "cyclo[C(CCH2)CHCHCHCHCH]* + H*": 3, "others": 4}, "adsorption_energy_eV": {"reaction": "cyclo[C(CHCH2)CHCHCHCHCH](g) → cyclo[C(CHCH2)CHCHCHCHCH]*", "rev-vdW-DF2": -4.04, "r²SCAN+rVV10": -4.58, "optB88-vdW": -3.76, "RPBE": -1.72, "range": "2.86 eV, 81% of their mean size (0.82 eV without RPBE)", "signs": "agree"}, "formation_energy_eV": {"reaction": "8 CH4(g) → cyclo[C(CHCH2)CHCHCHCHCH]* + 12 H2(g)", "rev-vdW-DF2": 4.86, "r²SCAN+rVV10": 5.55, "optB88-vdW": 5.03, "RPBE": 8.09, "range": "3.23 eV, 55% of their mean size (0.69 eV without RPBE)", "signs": "agree"}, "desorption": {"about": "Whole, by detailed balance with an ideal gas, assuming that every collision sticks with no barrier, on 15 sites a nm². It may react sooner. The adsorbate's atoms vibrate harmonically on a rigid slab, with imaginary modes and those under 50 cm⁻¹ raised to that, which understates the entropy of what is loosely bound.", "°C": [200, 300, 400], "rev-vdW-DF2_zero_point_change_on_adsorbing_eV": -0.07, "free_energy_of_adsorption_at_10_Pa_eV": {"rev-vdW-DF2": [-2.58, -2.25, -1.94], "r²SCAN+rVV10": [-3.11, -2.79, -2.47], "optB88-vdW": [-2.29, -1.97, -1.65], "RPBE": [-0.25, 0.07, 0.38]}, "log10_rate_constant_per_s": {"rev-vdW-DF2": [-23.5, -16.0, -10.7], "r²SCAN+rVV10": [-29.2, -20.6, -14.7], "optB88-vdW": [-20.5, -13.4, -8.5], "RPBE": [1.2, 4.4, 6.7], "range": [30.4, 25.0, 21.4], "range_without_RPBE": [8.7, 7.2, 6.2]}}, "in_rev-vdW-DF2": {"bonded": "C to 2 Ru (×2); C to 1 Ru (×5)", "bonds_to_the_slab_Å": {"C1–Ru(s)": [2.23, 2.4], "C4–Ru(s)": [2.12], "C7–Ru(s)": [2.19], "C9–Ru(s)": [2.16], "C11–Ru(s)": [2.41, 2.53], "C13–Ru(s)": [2.2], "C15–Ru(s)": [2.19]}, "own_bonds_Å": {"C1–C4": 1.45, "C4–C6": 1.45, "C6–C7": 1.44, "C7–C9": 1.47, "C9–C11": 1.45, "C11–C13": 1.44, "C6–C15": 1.45, "C13–C15": 1.46}, "bader_charge_e": -0.68, "bader_charges_e": {"C1": -0.22, "C4": -0.11, "C6": -0.06, "C7": -0.11, "C9": -0.12, "C11": -0.12, "C13": -0.11, "C15": -0.11}, "work_function_eV": {"clean": 5.2, "with_it": 4.08}, "d_band_centre_of_the_bonded_atoms_when_clean_eV": -1.38, "largest_move_of_a_slab_atom_Å": 0.15, "wavenumbers_cm-1": "82 106 124 256 276 321 332 371 438 458 469 514 538 556 608 696 732 747 757 773 812 827 857 891 950 954 989 1009 1096 1104 1123 1161 1246 1317 1322 1345 1363 1373 1403 1421 2590 3013 3015 3035 3037 3040 3067 3088", "poses_and_their_eV_above_it_on_the_structures_mesh": [["C to 2 Ru (×2); C to 1 Ru (×5)", 0.0], ["C to 3 Ru; C to 1 Ru (×6)", 0.16], ["C to 2 Ru; C to 1 Ru (×6)", 0.18], ["C to 2 Ru (×4); H to 1 Ru; C to 1 Ru (×4)", 0.22], ["C to 1 Ru (×6); C to 2 Ru (×2)", 0.23]], "structure_Å": "C1 0.00 0.00 1.87; H2 1.02 0.01 2.26; H3 -0.49 1.01 2.03; C4 -0.79 -1.17 2.15; H5 -0.33 -2.01 2.69; C6 -2.23 -1.21 1.97; C7 -3.00 0.01 1.93; H8 -2.54 0.90 2.36; C9 -4.46 -0.06 2.06; H10 -4.94 0.78 2.59; C11 -5.11 -1.35 2.15; H12 -6.10 -1.39 2.61; C13 -4.35 -2.57 2.08; H14 -4.76 -3.46 2.56; C15 -2.89 -2.50 1.95; H16 -2.32 -3.34 2.37; Ru(s) -0.34 -1.28 0.08; Ru(s) -0.41 1.50 0.03; Ru(s) -2.71 0.12 -0.24; Ru(s) -5.35 0.11 0.10; Ru(s) -5.35 -2.63 0.12; Ru(s) -2.69 -2.65 -0.23"}, "run_times": ["a search for a fragment's poses with the learned potential PET-MAD (72 atoms): 455 s on 16 vCPUs (AMD EPYC).", "relaxations with a learned potential, and not DFT (72 atoms): 16 s on one shared H100.", "rev-vdW-DF2 relaxation of a slab, 6 runs (56 to 72 atoms): 27 to 125 s each on 16 vCPUs (AMD EPYC, Intel Xeon).", "rev-vdW-DF2 single point on a slab, with a search for lower electronic states, 3 runs (56 to 72 atoms): 19 to 351 s each on 16 vCPUs (AMD EPYC, Intel Xeon).", "r²SCAN+rVV10 single point on a slab, with a search for lower electronic states, 2 runs (56 to 72 atoms): 134 to 284 s each on 16 vCPUs (AMD EPYC, Intel Xeon).", "optB88-vdW single point on a slab, with a search for lower electronic states, 2 runs (56 to 72 atoms): 45 to 74 s each on 16 vCPUs (AMD EPYC, Intel Xeon).", "RPBE single point on a slab, with a search for lower electronic states, 2 runs (56 to 72 atoms): 31 to 65 s each on 16 vCPUs (AMD EPYC, Intel Xeon).", "rev-vdW-DF2 force constants of an adsorbate by finite differences in the DFT code, 3 runs (72 atoms): 355 to 995 s each on 16 vCPUs (AMD EPYC, Intel Xeon)."]}